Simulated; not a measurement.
{"formula": "Cs2PdAs2", "space_group": "Cmcm", "property": "Seebeck coefficient against doping and temperature", "of": {"carriers": "holes"}, "method": {"name": "Boltzmann equation at a constant relaxation time, on r²SCAN's bands with spin–orbit coupling and without rVV10", "program": "The DFT code and BoltzTraP2 26.3.1", "known_error": "In our tests on 18 doped crystals with gaps under 1 eV in r²SCAN, it missed 76 measured coefficients by 24 μV/K in the median, and nine in ten by under 100."}, "notes": ["BoltzTraP2 interpolated the bands from 360 k-points that symmetry leaves distinct, and misses further points near the edges by about 1 meV.", "Each mass is that of one parabolic band with as many holes and the same conductivity or Seebeck coefficient. Those are of the holes alone, and count the undoped crystal's own among them.", "While one sign of carrier conducts, the coefficient depends on how the relaxation time changes with energy, and not on its length. The second set of values has scattering in proportion to the density of states, which in doped crystals missed measurements by more, nearly always falling short, and sometimes had the wrong sign.", "The highest power factor is sought among the dopings of 10¹⁷ to 10²¹ per cm³ that give the coefficient the carriers' own sign, and leave the Fermi level within 0.5 eV of the gap.", "Doping only moves the Fermi level in the static crystal's bands, which is crude at 10²¹ per cm³. Phonon drag and polarons are left out, and whether the crystal can be so doped or so heated isn't calculated."], "caution": "Some of these results are doubtful; see the notes after them.", "values": {"net_doping_per_cm3": [1e+18, 1e+19, 1e+20, 1e+21], "seebeck_coefficient_microvolt_per_K": {"300 K": [640, 442, 254, 101], "600 K": [728, 532, 335, 144], "900 K": [63, 529, 366, 168]}, "seebeck_coefficient_with_scattering_by_density_of_states_microvolt_per_K": {"300 K": [551, 354, 171, 68], "600 K": [665, 471, 277, 110], "900 K": [-145, 464, 326, 139]}, "seebeck_coefficient_by_axis_microvolt_per_K": {"a": {"300 K": [672, 475, 286, 120], "600 K": [746, 557, 360, 162], "900 K": [-427, 436, 381, 181]}, "b": {"300 K": [579, 382, 194, 72], "600 K": [686, 500, 307, 147], "900 K": [-490, 386, 379, 204]}, "c": {"300 K": [639, 441, 253, 99], "600 K": [727, 529, 332, 141], "900 K": [416, 549, 363, 165]}}, "conductivity_over_relaxation_time_1e18_per_ohm_m_s": {"300 K": [0.02, 0.2, 2.0, 17], "600 K": [0.016, 0.16, 1.6, 14], "900 K": [0.042, 0.14, 1.3, 12]}, "conductivity_over_relaxation_time_by_axis_1e18_per_ohm_m_s": {"a": {"300 K": [0.0057, 0.057, 0.57, 6.3], "600 K": [0.0059, 0.058, 0.58, 5.8], "900 K": [0.042, 0.059, 0.52, 5.0]}, "b": {"300 K": [0.0023, 0.023, 0.2, 0.95], "600 K": [0.0012, 0.012, 0.12, 0.86], "900 K": [0.0098, 0.011, 0.093, 0.82]}, "c": {"300 K": [0.053, 0.52, 5.1, 43], "600 K": [0.042, 0.42, 4.1, 36], "900 K": [0.074, 0.34, 3.3, 29]}}, "undoped_seebeck_coefficient_microvolt_per_K": {"600 K": -237, "900 K": -200}, "undoped_seebeck_coefficient_with_scattering_by_density_of_states_microvolt_per_K": {"600 K": -456, "900 K": -356}, "undoped_seebeck_coefficient_by_axis_microvolt_per_K": {"a": {"600 K": -783, "900 K": -555}, "b": {"600 K": -809, "900 K": -584}, "c": {"600 K": 342, "900 K": 208}}, "undoped_conductivity_over_relaxation_time_1e18_per_ohm_m_s": {"600 K": 0.0011, "900 K": 0.044}, "undoped_conductivity_over_relaxation_time_by_axis_1e18_per_ohm_m_s": {"a": {"600 K": 0.0013, "900 K": 0.056}, "b": {"600 K": 0.00035, "900 K": 0.014}, "c": {"600 K": 0.0016, "900 K": 0.062}}, "undoped_carriers_of_each_sign_per_cm3": {"600 K": 2.4e+16, "900 K": 1.2e+18}, "fermi_level_below_the_valence_band_top_eV": {"300 K": [-0.12, -0.06, 0.0, 0.1], "600 K": [-0.31, -0.19, -0.07, 0.07], "900 K": [-0.48, -0.35, -0.17, 0.03]}, "conductivity_mass_in_electron_masses": {"300 K": [1.4, 1.4, 1.4, 1.7], "600 K": [1.7, 1.7, 1.8, 2.0], "900 K": [2.1, 2.1, 2.2, 2.4]}, "seebeck_mass_in_electron_masses": {"300 K": [3.1, 3.1, 3.3, 3.7], "600 K": [3.1, 3.1, 3.1, 2.9], "900 K": [2.7, 2.7, 2.7, 2.4]}, "highest_power_factor_over_relaxation_time_1e10_W_per_m_K2_s": {"300 K": 18, "600 K": 31, "900 K": 34}, "doping_at_that_power_factor_per_cm3": {"300 K": 6e+20, "600 K": 7e+20, "900 K": 8e+20}, "seebeck_coefficient_at_that_power_factor_microvolt_per_K": {"300 K": 134, "600 K": 179, "900 K": 191}, "gap_of_these_bands_eV": 0.98}, "structure": {"cell": {"a": 6.997, "b": 14.956, "c": 6.332}, "sites": [["Cs", "4c", 0, 0.2081, 0.25], ["Cs", "4c", 0, 0.5893, 0.25], ["Pd", "4a", 0, 0, 0], ["As", "8g", 0.1714, 0.8979, 0.25]], "relaxed_in": "r²SCAN+rVV10", "starting_structure": "a calculated one from the Materials Project"}, "ground_state": {"method": "r²SCAN+rVV10", "program": "dft", "energy_above_hull_meV_per_atom": 0, "magnetic_order": "none"}, "notes_on_the_results": {"notes": ["The undoped crystal's own electrons and holes change the coefficient by 10 μV/K or more up to 10¹⁹ per cm³ at 900 K, and the second set's often at heavier doping and lower temperature too. Those values hang on the gap, and on giving electrons and holes the same relaxation time. r²SCAN usually makes a gap too narrow. HSE06 gives these bands a gap of 1.40 eV.", "The bands have a gap of 0.98 eV, against a gap of 1.00 eV without spin–orbit coupling.", "Within 0.3 eV of their top, the valence bands have maxima at Γ (one valley) and at the zone-boundary point k = (0, 0, 0.5) (one valley, shared by 2 bands, 0.07 eV lower). Here k is in the reciprocal axes of the conventional cell. Valleys with a barrier of under 15 meV between them count as one.", "The undoped values hang on the gap, and the coefficient above all on the assumption that electrons and holes have the same relaxation time. At 600 K they hold only for a perfect crystal, since a real one's defects can outnumber so few carriers. At 300 K the gap is too wide for the sums to give them.", "The values without an axis are for grains of all orientations side by side. It can conduct under 5% as well along b as it does at best, so the coefficient there is of little use, and a few carriers of the other sign can set it.", "The remaining notes are on the crystal's structure and ground state.", "At its size, the gap in r²SCAN+rVV10 is typically 20 to 40% too narrow, by our tests, and can be under half the real one."]}, "run_times": {"this_property": ["r²SCAN single point, 2 runs (10 atoms): 9 s (36 k-points) and 14 s (120 k-points) on 4 vCPUs (AMD EPYC).", "r²SCAN single point with band energies, 3 runs (10 atoms, 36 k-points): from 7 s (bands at 15 k-points) to 12 s (bands at 52 k-points) on 4 vCPUs (AMD EPYC), summing to 30 s.", "r²SCAN+SOC single point with band energies, 3 runs (10 atoms, 36 k-points): from 16 s (bands at 27 k-points) to 81 s (bands at 176 k-points) on 16 vCPUs, summing to 2.4 min.", "BoltzTraP2, band interpolation and Boltzmann transport (10 atoms, 9 bands, 360 irreducible k-points): 4 s on 4 vCPUs (AMD EPYC).", "BoltzTraP2, band interpolation and search for valleys (10 atoms, 9 bands, 360 irreducible k-points): 3 s on 4 vCPUs (AMD EPYC).", "Together these used 43 vCPU-minutes."]}}